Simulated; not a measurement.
{"formula": "Ni2Zn3Sn2", "space_group": "P6_3/mmc", "property": "electric field gradients and quadrupole couplings", "method": {"name": "r²SCAN", "program": "our DFT code", "known_error": "In our tests on 74 crystals, 83 quadrupole couplings of various elements lay typically 10% from the measured ones, and within 25% four times in five, though small ones can be far off."}, "notes": ["The gradients are for atoms at rest. Vzz is the tensor's principal value of largest size. A coupling is the size of eQVzz/h, for the isotope's tabulated quadrupole moment Q (Stone, IAEA, INDC(NDS)-0833, 2021). A site's number counts its element's sites in the structure's order.", "Spin–orbit coupling is left out, which can move the gradients at and beside Sn. In our tests it moved some heavy elements' by next to nothing, and Bi's in Bi₂Se₃ by over half."], "caution": "Some of these results are doubtful; see the notes after them.", "values": {"sites": {"Ni1": {"Vzz_1e21_V_per_m2": -2.17, "asymmetry": 0.0, "isotope": "61Ni", "quadrupole_coupling_size_MHz": 8.49, "highest_NQR_line_MHz": 4.24}, "Ni2": {"Vzz_1e21_V_per_m2": 1.21, "asymmetry": 0.0, "isotope": "61Ni", "quadrupole_coupling_size_MHz": 4.75, "highest_NQR_line_MHz": 2.37}, "Zn1": {"Vzz_1e21_V_per_m2": 9.99, "asymmetry": 0.0, "Vzz_axis": "along c", "isotope": "67Zn", "quadrupole_coupling_size_MHz": 29.5, "highest_NQR_line_MHz": 8.84}, "Zn2": {"Vzz_1e21_V_per_m2": -4.05, "asymmetry": 0.0, "Vzz_axis": "along c (along its bonds to Ni and Zn)", "isotope": "67Zn", "quadrupole_coupling_size_MHz": 11.9, "highest_NQR_line_MHz": 3.58}, "Sn": {"Vzz_1e21_V_per_m2": -0.41, "asymmetry": 0.0}}}, "structure": {"cell": {"a": 4.161, "c": 14.932}, "sites": [["Ni", "2a", 0, 0, 0], ["Ni", "2c", "1/3", "2/3", 0.25], ["Zn", "2d", "1/3", "2/3", 0.75], ["Zn", "4e", 0, 0, 0.1679], ["Sn", "4f", "1/3", "2/3", 0.0721]], "relaxed_in": "r²SCAN", "starting_structure": "a guess, made by putting other elements into another crystal's structure, and relaxing or resizing it with learned potentials"}, "ground_state": {"method": "r²SCAN", "program": "our DFT code", "energy_above_hull_meV_per_atom": 0, "magnetic_order": "none"}, "notes_on_the_results": {"notes": ["The gradient at Ni1 and Ni2 is less sure than the known error says. In our repeats of gradients over 0.3 × 10²¹ V/m² that passed our other checks, our DFT code's and VASP's sizes differed by over a quarter at 17 of 48 sites of Ni and 12 of 44 of Ir, against 4% of all others.", "At Ni1, Ni2 and Sn, a coarser mesh of k-points may change the gradient by up to a quarter, or by 0.04 × 10²¹ V/m² where it is small."]}, "run_times": {"this_property": ["Our DFT code, r²SCAN single point with electric field gradients (14 atoms, 1,125 k-points): 14 s on 16 vCPUs (AMD EPYC).", "Our DFT code, r²SCAN single point with electric field gradients (14 atoms, 576 k-points): 37 s on 4 vCPUs (AMD EPYC).", "Together these used 6.2 vCPU-minutes."]}}